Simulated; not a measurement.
{"material": "amorphous Al₂O₃", "defect": "F in place of O", "method": "These results are calculated by density functional theory, in the hybrid HSE06 unless a key names another functional. The film is modelled by 6 periodic cells, with no surface, which were chosen from 8 for a low energy and a wide gap. First the learned potential PET-MAD-S 1.6 quenched them from the melt at about 60 K/ps, with springs to keep hot anions from pairing. r²SCAN then aged each by keeping whichever of over 100 local disturbances lowered it, and r²SCAN+rVV10 relaxed it to zero stress. Plain r²SCAN then relaxed its atoms once more. Each site is a random O atom of a cell. The film only relaxes about the defect, and isn't melted or annealed with it, so an impurity that was there during growth may be bonded otherwise. Our plane-wave PAW DFT code relaxed each charge at fixed volume and spin, first in r²SCAN (500 eV) from distorted starts and from the neighbouring charges' structures, and then in HSE06 (450 eV) from the best of those, at the k-point (¼, ¼, ¼), with Γ too for the band edges. Spin–orbit coupling and zero-point motion are left out. Charged cells have Kumagai and Oba's correction, and vertical levels that of Gake et al., both in our own code, with the film's dielectric constants from perturbation theory in r²SCAN, at Γ in one to three of its cells.", "known_error": "In our tests, mostly on vacancies, H and main-group guests in oxides and nitrides, a site's thermodynamic level in HSE06 moved by 0.05 eV in VASP at the same structures (root mean square), by 0.2 in a cell four times as large, and by 0.2 with 60% more starts, which moved a mean of six sites by 0.1. Most hardly moved, and a few by 1 eV or more. Those starts moved HSE06's vertical levels by 0.4 eV, and formation energies in both HSE06 and r²SCAN by 0.2, apart from two sites in Si₃N₄. Where we compared them, HSE06's gaps of such cells lay from about 1.5 eV under measured ones (SiO₂ and AlN) to about 1 over (Nb₂O₅), so whether a level near an edge is in a real film's gap isn't settled.", "check_against_measurements": "In HSE06, eleven vertical levels in amorphous oxides were 0.9 eV from measured absorption, photoemission and detrapping energies (root mean square), which misses our bar of 0.6, though an absorption also has the attraction that these leave out. The error in a change was 1.2 eV, against 2.1 for predicting none. HSE06's thermodynamic levels in two silicate glasses failed against redox potentials in melts: under 80% of pairs were in order, and changes were worse than predicting none. A melt compensates each charge and these cells don't, and the errors follow the defect's charge, by about 1 eV for each unit.", "warnings": [], "definitions": "A level is the Fermi level at which two relaxed charges are equal in energy, whatever barrier lies between them. A vertical level keeps the atoms of its first charge, and has no attraction between electron and hole. Each method's edges are its own highest filled and lowest empty levels of the same cell with nothing added. They can be tail states, and they and the film's own traps can lie on the miscoordinated atoms that a fast quench leaves. U is the level at which a charge gains an electron less that at which it loses one. It is given only at sites where every carrier is on or beside the defect, so its mean needn't be the difference of the mean levels. A carrier counts as spread if under about half of it lies in a sphere of 15 atoms' volume. So small a cell can't hold a shallow, hydrogen-like state. A state with no unpaired electron is spin-restricted. Each method has its own state of each charge, which is the lowest that it found, except that one with a spread carrier has to be 0.7 eV lower to count, and one with a carrier trapped elsewhere 0.5 eV. Charges that weren't tried can be lower, as the film itself can trap further carriers. A bond is any contact within 0.45 Å of the covalent radii's sum that no third atom bridges at over 80°. Formation energies have the Fermi level at the method's own valence edge, and exchange atoms with F₂ molecules and O₂ molecules. They leave out what the glass itself gained, where undoing the defect shows a gain. An atom's spin or share is that in its Voronoi cell.", "charges_tried": ["+1", "0", "−1"], "site": "5 of 6", "place_angstrom": [9.83, 6.63, 8.74], "bonds_of_the_O_that_was_there_in_r2scan": "Al at 1.77, Al at 1.79, Al at 1.82 Å", "the_host_cells_atoms_by_number_of_bonds_in_r2scan": {"Al": {"4": 24, "5": 18, "6": 2}, "O": {"2": 4, "3": 58, "4": 4}}, "structure_before_relaxing_made_from_the_r2scan_host": {"lattice_angstrom": [[10.76, 0.053, -0.124], [0.053, 10.451, 0.085], [-0.123, 0.085, 10.452]], "positions_angstrom": {"Al1": [5.57, 2.21, 2.63], "Al2": [6.56, 7.58, 10.44], "Al3": [8.26, 2.24, 7.97], "Al4": [1.29, 0.27, 4.81], "Al5": [3.82, 8.8, 1.04], "Al6": [1.55, 2.89, 6.32], "Al7": [9.18, 9.46, 0.87], "Al8": [4.74, 8.93, 8.48], "Al9": [1.46, 7.59, 5.53], "Al10": [5.71, 5.03, 8.74], "Al11": [4.79, 2.95, 6.31], "Al12": [0.52, 2.79, 3.82], "Al13": [7.01, 4.79, 1.19], "Al14": [9.42, 7.19, 7.05], "Al15": [5.37, 8.27, 4.06], "Al16": [2.75, 3.85, 2.06], "Al17": [10.48, 10.25, 8.64], "Al18": [10.44, 5.08, 5.86], "Al19": [2.83, 6.94, 2.74], "Al20": [4.54, 10.47, 5.92], "Al21": [7.46, 10.22, 8.78], "Al22": [10.41, 4.63, 1.31], "Al23": [8.62, 9.51, 6.16], "Al24": [3.4, 6.16, 10.21], "Al25": [3.14, 4.82, 4.74], "Al26": [3.12, 3.59, 9.37], "Al27": [5.78, 2.25, 10.0], "Al28": [2.93, 1.21, 8.31], "Al29": [8.92, 5.18, 9.27], "Al30": [6.13, 7.31, 6.44], "Al31": [8.54, 0.95, 3.16], "Al32": [6.01, 5.14, 3.85], "Al33": [3.06, 6.56, 7.48], "Al34": [6.32, 10.14, 1.97], "Al35": [1.05, 0.19, 1.58], "Al36": [1.97, 8.87, 8.66], "Al37": [7.49, 4.44, 6.65], "Al38": [0.41, 7.01, 9.93], "Al39": [7.26, 1.35, 5.45], "Al40": [3.32, 0.72, 3.01], "Al41": [8.61, 3.69, 3.66], "Al42": [7.81, 7.52, 2.64], "Al43": [0.09, 2.44, 9.64], "Al44": [0.0, 8.19, 3.4], "O45": [5.49, 1.46, 5.67], "O46": [1.37, 1.04, 3.14], "O47": [6.76, 8.82, 3.2], "O48": [6.01, 1.39, 1.1], "O49": [0.59, 1.65, 5.54], "O50": [2.71, 6.13, 5.79], "O51": [1.42, 7.17, 3.69], "O52": [3.29, 5.27, 3.04], "O53": [8.05, 2.66, 6.27], "O54": [7.42, 4.56, 4.71], "O55": [8.45, 0.11, 4.7], "O56": [7.04, 1.45, 9.08], "O57": [8.14, 3.91, 8.41], "O58": [0.55, 8.76, 9.71], "O59": [2.18, 8.19, 7.05], "O60": [5.66, 6.67, 4.78], "O61": [8.12, 8.06, 0.96], "O62": [2.06, 6.72, 9.09], "O63": [5.58, 8.93, 0.88], "O64": [3.78, 5.03, 8.49], "O65": [10.69, 9.37, 1.88], "O66": [9.94, 9.14, 7.24], "O67": [5.09, 0.41, 3.1], "O68": [5.96, 3.98, 10.24], "O69": [1.73, 2.61, 9.02], "O70": [7.2, 2.04, 3.66], "O71": [0.63, 9.15, 4.82], "O72": [3.06, 0.19, 4.79], "O73": [4.6, 7.49, 7.51], "O74": [3.69, 2.42, 2.53], "O75": [8.96, 9.92, 9.63], "O76": [0.31, 1.04, 0.32], "O77": [3.44, 9.02, 9.66], "O78": [9.87, 1.58, 8.32], "O79": [6.56, 5.89, 7.41], "O80": [1.49, 0.12, 8.21], "O81": [6.68, 6.2, 2.35], "O82": [2.82, 10.17, 1.64], "O83": [3.09, 4.43, 0.42], "O84": [3.17, 2.38, 6.88], "O85": [5.46, 9.03, 5.64], "O86": [3.96, 8.22, 3.06], "O87": [7.87, 7.94, 6.38], "O88": [8.11, 0.08, 1.75], "O89": [8.69, 4.37, 1.95], "O90": [10.12, 4.03, 10.1], "O91": [0.2, 6.18, 1.0], "O92": [7.58, 5.92, 10.23], "O93": [5.14, 6.53, 10.01], "O94": [4.21, 10.43, 7.67], "O95": [2.98, 7.2, 1.03], "O96": [8.94, 5.47, 6.64], "O97": [10.19, 4.22, 4.36], "O98": [4.72, 4.14, 5.0], "O99": [0.75, 4.2, 7.04], "O100": [7.59, 0.22, 7.0], "O101": [0.03, 6.78, 6.06], "O102": [9.26, 7.51, 3.5], "O103": [5.93, 3.94, 2.46], "O104": [5.82, 3.59, 7.51], "O105": [4.11, 2.1, 9.4], "O106": [0.99, 3.67, 2.22], "O107": [6.44, 8.82, 8.99], "O108": [2.01, 3.51, 4.68], "O109": [9.7, 2.19, 3.15], "F110": [9.83, 6.63, 8.74]}}, "gap_in_hse06_ev": 5.31, "gap_in_r2scan_ev": 4.22, "levels": [{"charges": "+1/0", "above_valence_edge_in_hse06_ev": 5.53, "below_conduction_edge_in_hse06_ev": -0.22, "above_valence_edge_in_r2scan_ev": 4.57, "notes_on_hse06": ["Here it lies above the conduction edge, so charge 0 is at best metastable.", "Here the spin changes on the atoms beside the F, and hardly on the F itself."]}, {"charges": "0/−1", "above_valence_edge_in_hse06_ev": 3.5, "below_conduction_edge_in_hse06_ev": 1.81, "above_valence_edge_in_r2scan_ev": 2.61, "notes_on_hse06": ["Here a carrier lies mainly on the film's atoms beyond the defect's first neighbours at charge −1, in a trap that the film has anyway or that the defect made."]}, {"charges": "+1/−1", "above_valence_edge_in_hse06_ev": 4.52, "below_conduction_edge_in_hse06_ev": 0.79, "above_valence_edge_in_r2scan_ev": 3.59, "notes_on_hse06": ["Here a carrier lies mainly on the film's atoms beyond the defect's first neighbours at charge −1, in a trap that the film has anyway or that the defect made."]}], "vertical_levels": [{"from_charge": "0", "to_charge": "+1", "above_valence_edge_in_hse06_ev": 2.86, "below_conduction_edge_in_hse06_ev": 2.46}], "gained_by_the_glass_itself_in_hse06_ev": 0.39, "states_in_hse06": [{"charge": "+1", "unpaired_electrons": 0, "lowest_of_the_charges_tried_at_fermi_levels": "below 4.52 eV", "formation_energy_in_hse06_ev": -2.15, "formation_energy_in_r2scan_ev": -1.6, "correction_included_in_hse06_ev": 0.24, "bonds_of_the_added_F": "Al at 1.80, Al at 1.81 Å", "other_minima": [{"uncorrected_energy_over_this_in_hse06_ev": 0.11, "unpaired_electrons": 0}], "unpaired_electrons_tried_in_either_method": [0], "starts": {"HSE06": 2, "r²SCAN": 12}, "largest_force_ev_per_angstrom": 0.029, "relaxed_positions_of_atoms_that_moved_over_0.15_angstrom": {"Al2": [6.44, 7.75, 10.53], "Al3": [8.22, 2.41, 8.12], "Al5": [3.97, 8.64, 0.95], "Al10": [6.23, 4.75, 8.71], "Al14": [9.38, 7.25, 6.89], "Al22": [10.33, 4.4, 1.25], "Al29": [8.97, 5.32, 9.56], "Al35": [1.12, 0.07, 1.51], "Al37": [7.64, 4.55, 6.41], "Al38": [0.8, 7.09, 10.33], "O53": [7.98, 2.76, 6.38], "O57": [8.04, 4.15, 8.53], "O63": [5.65, 9.19, 0.83], "O64": [3.86, 5.1, 8.64], "O76": [0.37, 0.86, 0.2], "O79": [6.48, 5.69, 7.17], "O85": [5.33, 8.96, 5.57], "O86": [4.05, 8.03, 2.78], "O90": [10.02, 3.79, 10.08], "O91": [-0.32, 5.94, 0.52], "O92": [7.27, 6.0, 10.1], "O93": [4.76, 7.04, 10.65], "O95": [2.36, 7.05, 1.01], "O104": [5.71, 3.3, 7.8], "O105": [4.06, 2.0, 9.51], "F110": [9.48, 6.77, 8.62]}}, {"charge": "0", "unpaired_electrons": 1, "carriers": "on or beside the defect", "formation_energy_in_hse06_ev": 3.38, "formation_energy_in_r2scan_ev": 2.97, "bonds_of_the_added_F": "Al at 1.85, Al at 1.86 Å", "atoms_with_most_spin": [{"atom": "Al14", "spin": 0.38, "from_the_added_atom_angstrom": 2.4, "bonds": "O at 1.84, O at 1.84, O at 1.94, O at 1.97 Å"}, {"atom": "Al29", "spin": 0.16, "from_the_added_atom_angstrom": 1.8, "bonds": "O at 1.76, F at 1.85, O at 1.97, O at 2.04, O at 2.04 Å"}, {"atom": "F110", "spin": 0.11}], "other_minima": [{"uncorrected_energy_over_this_in_hse06_ev": -0.39, "unpaired_electrons": 1, "carriers": "some trapped elsewhere in the film"}], "unpaired_electrons_tried_in_either_method": [1], "starts": {"HSE06": 2, "r²SCAN": 17}, "largest_force_ev_per_angstrom": 0.019, "relaxed_positions_of_atoms_that_moved_over_0.15_angstrom": {"Al5": [3.96, 8.63, 0.93], "Al10": [6.08, 4.78, 8.7], "Al14": [9.32, 7.28, 7.13], "Al29": [8.94, 5.28, 9.02], "Al35": [1.12, 0.08, 1.47], "Al38": [0.83, 7.06, 10.31], "O48": [6.1, 1.46, 1.2], "O57": [7.89, 3.94, 8.55], "O63": [5.65, 9.18, 0.8], "O64": [4.02, 5.07, 8.66], "O76": [0.39, 0.92, 0.17], "O79": [6.53, 5.79, 7.25], "O86": [4.04, 8.04, 2.81], "O91": [0.13, 6.17, 1.15], "O92": [7.3, 5.95, 10.04], "O93": [4.88, 7.0, 10.59], "O95": [2.56, 7.19, 0.95], "O96": [9.04, 5.37, 6.98], "F110": [10.48, 6.31, 8.94]}}, {"charge": "−1", "unpaired_electrons": 0, "carriers": "some trapped elsewhere in the film", "lowest_of_the_charges_tried_at_fermi_levels": "above 4.52 eV", "formation_energy_in_hse06_ev": 6.88, "formation_energy_in_r2scan_ev": 5.58, "correction_included_in_hse06_ev": 0.14, "bonds_of_the_added_F": "Al at 1.78, Al at 1.85 Å", "shortest_new_or_shortened_unbridged_contacts_between_the_films_cations": ["Al29–Al38 at 2.67 Å"], "trapped_pairs": [{"what": "a pair of electrons", "mainly_on": [{"atom": "Al38", "share": 0.37, "from_the_added_atom_angstrom": 3.0, "bonds": "O at 1.80, O at 1.99, O at 2.03, Al at 2.67 Å"}, {"atom": "Al29", "share": 0.19, "from_the_added_atom_angstrom": 2.6, "bonds": "O at 1.75, O at 1.89, O at 1.89, O at 2.06, Al at 2.67 Å"}]}], "other_minima": [{"uncorrected_energy_over_this_in_hse06_ev": 0.75, "unpaired_electrons": 0}], "unpaired_electrons_tried_in_either_method": [0, 2], "starts": {"HSE06": 3, "r²SCAN": 33}, "largest_force_ev_per_angstrom": 0.011, "relaxed_positions_of_atoms_that_moved_over_0.15_angstrom": {"Al2": [7.05, 7.35, 9.92], "Al3": [8.26, 2.07, 7.89], "Al7": [9.18, 9.55, 0.74], "Al9": [1.29, 7.63, 5.44], "Al14": [9.22, 7.3, 7.08], "Al17": [10.38, 10.13, 8.38], "Al18": [10.45, 5.1, 6.01], "Al23": [9.29, 8.96, 5.2], "Al24": [3.55, 6.17, 10.16], "Al29": [9.16, 5.05, 9.08], "Al34": [6.28, 10.28, 1.93], "Al38": [0.3, 6.78, 9.79], "Al39": [7.36, 1.22, 5.5], "Al41": [8.6, 3.63, 3.82], "Al42": [7.76, 7.64, 2.51], "Al44": [-0.04, 7.56, 2.6], "O48": [6.07, 1.56, 1.2], "O51": [1.4, 7.28, 3.58], "O54": [7.49, 4.67, 4.82], "O57": [8.19, 3.74, 8.43], "O58": [0.38, 8.55, 9.51], "O63": [5.44, 9.34, 0.78], "O65": [10.72, 9.2, 1.65], "O66": [9.85, 9.05, 7.03], "O71": [0.42, 9.21, 4.95], "O76": [0.19, 1.02, 0.46], "O87": [7.93, 7.84, 5.95], "O90": [10.2, 3.91, 10.17], "O91": [0.07, 6.28, 1.3], "O92": [7.83, 5.72, 10.25], "O93": [5.34, 6.53, 9.9], "O95": [3.14, 7.18, 1.03], "O96": [9.06, 5.46, 7.07], "O97": [10.18, 4.22, 4.51], "O100": [7.68, 0.43, 7.05], "O101": [-0.16, 6.8, 5.96], "O102": [9.26, 7.82, 3.44], "F110": [8.36, 7.5, 8.62]}}]}